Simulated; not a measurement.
{"series": "β-Hydride elimination from X in InX, in the gas", "what_changes": "the ligand X", "about": "These values are gathered from the members' own records, and the series may have further members that aren't given here. A pair of members is compared in the methods that have both. The methods disagree on it if two put it in opposite orders, each by more than any stated margin, and it's otherwise too close to tell if one is within that margin. Signs are counted likewise. A percentage is null where the mean size is within the margin. Agreement between methods doesn't show that they're right.", "quantities": [{"quantity": "the reaction's enthalpy at 298 K, in kJ/mol", "methods_and_checks": ["Single points, in Gaussian bases, on PBE0-D3(BJ) structures, with shared vibrational and spin–orbit terms. CCSD(T) is in a triple-zeta basis, with MP2's correction to quadruple zeta. A member may never have been made. The check that follows covers only the members that are marked as within it. On 16 measured enthalpies of reductive elimination (of H2, CH4, SiH4 or a halogen, mostly from groups 13 and 14), ωB97M-V is off by a mean of 11 kJ/mol (3.7%), and passes the marks that were set beforehand."], "members": [{"member": "InEt (X = Et)", "ωB97M-V": 99.1, "PBE0-D3(BJ)": 115.3, "r²SCAN-D4": 107.4, "ωB97M(2)": 103.7, "CCSD(T)": 99.9}, {"member": "In(NMe2) (X = NMe2, dimethylamido)", "ωB97M-V": 139.3, "PBE0-D3(BJ)": 154.7, "r²SCAN-D4": 154.5, "ωB97M(2)": 148.0, "CCSD(T)": 143.3}, {"member": "In(NEtMe) (X = NEtMe, ethylmethylamido)", "ωB97M-V": 123.1, "PBE0-D3(BJ)": 135.9, "r²SCAN-D4": 135.7, "ωB97M(2)": 132.2, "CCSD(T)": 129.5}, {"member": "In(NEt2) (X = NEt2, diethylamido)", "ωB97M-V": 125.1, "PBE0-D3(BJ)": 137.8, "r²SCAN-D4": 138.3, "ωB97M(2)": 133.5, "CCSD(T)": 131.3}, {"member": "In(OMe) (X = OMe, methoxo)", "ωB97M-V": 180.8, "PBE0-D3(BJ)": 191.6, "r²SCAN-D4": 197.1, "ωB97M(2)": 186.8, "CCSD(T)": 181.4}, {"member": "In(OEt) (X = OEt, ethoxo)", "ωB97M-V": 157.5, "PBE0-D3(BJ)": 166.1, "r²SCAN-D4": 169.9, "ωB97M(2)": 165.3, "CCSD(T)": 162.9}, {"member": "In(OiPr) (X = OiPr, isopropoxo)", "ωB97M-V": 144.1, "PBE0-D3(BJ)": 151.0, "r²SCAN-D4": 154.4, "ωB97M(2)": 153.6, "CCSD(T)": 152.8}], "agreement": {"margin": 4.0, "all methods": {"on_each_member's_sign": {"agree": 7, "disagree": 0}, "on_each_pair's_order": {"agree": 19, "disagree": 0, "too_close_to_tell": 2}}, "PBE0-D3(BJ) against ωB97M-V": {"on_each_member's_sign": {"agree": 7, "disagree": 0}, "on_each_pair's_order": {"agree": 19, "disagree": 0, "too_close_to_tell": 2}, "mean_difference": 11.9, "mean_absolute_difference_as_percent_of_the_mean_size": 8.6, "mean_absolute_difference_in_changes_between_members_as_percent_of_their_mean_size": 13.1}, "r²SCAN-D4 against ωB97M-V": {"on_each_member's_sign": {"agree": 7, "disagree": 0}, "on_each_pair's_order": {"agree": 19, "disagree": 0, "too_close_to_tell": 2}, "mean_difference": 12.6, "mean_absolute_difference_as_percent_of_the_mean_size": 9.1, "mean_absolute_difference_in_changes_between_members_as_percent_of_their_mean_size": 10.4}, "ωB97M(2) against ωB97M-V": {"on_each_member's_sign": {"agree": 7, "disagree": 0}, "on_each_pair's_order": {"agree": 20, "disagree": 0, "too_close_to_tell": 1}, "mean_difference": 7.73, "mean_absolute_difference_as_percent_of_the_mean_size": 5.6, "mean_absolute_difference_in_changes_between_members_as_percent_of_their_mean_size": 6.5}, "CCSD(T) against ωB97M-V": {"on_each_member's_sign": {"agree": 7, "disagree": 0}, "on_each_pair's_order": {"agree": 20, "disagree": 0, "too_close_to_tell": 1}, "mean_difference": 4.59, "mean_absolute_difference_as_percent_of_the_mean_size": 3.3, "mean_absolute_difference_in_changes_between_members_as_percent_of_their_mean_size": 11.3}}}, {"quantity": "the saddle point's enthalpy over the separate reactants at 298 K, in kJ/mol", "methods_and_checks": ["Single points, in Gaussian bases, on PBE0-D3(BJ) structures, with shared vibrational and spin–orbit terms. CCSD(T) is in a triple-zeta basis, with MP2's correction to quadruple zeta. A member may never have been made. The check that follows covers only the members that are marked as within it. A check on 9 measured activation energies (of β-hydride elimination from alkyls of B, Al and Ga, and of the decay of SiH4, Si2H6 and GeH4) missed its marks, as only 5 gave a saddle in PBE0. With ωB97M-V added for such saddles, 9 of the same cases give one, and ωB97M-V is off by a mean of 10 kJ/mol (6.3%), and most on Si2H6, whose saddle lies under its products. Its changes between like molecules are 83% off, and too few are clear for a verdict."], "members": [{"member": "InEt (X = Et)", "ωB97M-V": 104.5, "PBE0-D3(BJ)": 99.0, "r²SCAN-D4": 84.1, "ωB97M(2)": 105.3, "CCSD(T)": 103.7}, {"member": "In(NMe2) (X = NMe2, dimethylamido)", "note": "In enthalpy the saddle lies below the separate products, so parting those takes more than this barrier.", "ωB97M-V": 133.1, "PBE0-D3(BJ)": 132.9, "r²SCAN-D4": 122.9, "ωB97M(2)": 137.7, "CCSD(T)": 133.8}, {"member": "In(NEtMe) (X = NEtMe, ethylmethylamido)", "note": "In enthalpy the saddle lies below the separate products, so parting those takes more than this barrier.", "ωB97M-V": 119.2, "PBE0-D3(BJ)": 118.4, "r²SCAN-D4": 107.2, "ωB97M(2)": 122.9, "CCSD(T)": 120.4}, {"member": "In(NEt2) (X = NEt2, diethylamido)", "note": "In enthalpy the saddle lies below the separate products, so parting those takes more than this barrier.", "ωB97M-V": 118.9, "PBE0-D3(BJ)": 118.0, "r²SCAN-D4": 107.8, "ωB97M(2)": 122.1, "CCSD(T)": 119.8}, {"member": "In(OEt) (X = OEt, ethoxo)", "note": "PBE0-D3(BJ) gave no saddle here that could be followed down to both sides, so for this barrier the structures and vibrations of the saddle and the reactants are ωB97M-V's. In enthalpy the saddle lies below the separate products, so parting those takes more than this barrier.", "ωB97M-V": 127.5, "PBE0-D3(BJ)": 126.1, "r²SCAN-D4": 120.4, "ωB97M(2)": 134.2, "CCSD(T)": 133.2}, {"member": "In(OiPr) (X = OiPr, isopropoxo)", "note": "PBE0-D3(BJ) gave no saddle here that could be followed down to both sides, so for this barrier the structures and vibrations of the saddle and the reactants are ωB97M-V's. In enthalpy the saddle lies below the separate products, so parting those takes more than this barrier.", "ωB97M-V": 115.9, "PBE0-D3(BJ)": 111.6, "r²SCAN-D4": 103.8, "ωB97M(2)": 122.2, "CCSD(T)": 122.3}], "agreement": {"margin": 4.0, "all methods": {"on_each_member's_sign": {"agree": 6, "disagree": 0}, "on_each_pair's_order": {"agree": 11, "disagree": 0, "too_close_to_tell": 4}}, "PBE0-D3(BJ) against ωB97M-V": {"on_each_member's_sign": {"agree": 6, "disagree": 0}, "on_each_pair's_order": {"agree": 12, "disagree": 0, "too_close_to_tell": 3}, "mean_difference": -2.18, "mean_absolute_difference_as_percent_of_the_mean_size": 1.8, "mean_absolute_difference_in_changes_between_members_as_percent_of_their_mean_size": 21.1}, "r²SCAN-D4 against ωB97M-V": {"on_each_member's_sign": {"agree": 6, "disagree": 0}, "on_each_pair's_order": {"agree": 11, "disagree": 0, "too_close_to_tell": 4}, "mean_difference": -12.2, "mean_absolute_difference_as_percent_of_the_mean_size": 10.1, "mean_absolute_difference_in_changes_between_members_as_percent_of_their_mean_size": 41.0}, "ωB97M(2) against ωB97M-V": {"on_each_member's_sign": {"agree": 6, "disagree": 0}, "on_each_pair's_order": {"agree": 11, "disagree": 0, "too_close_to_tell": 4}, "mean_difference": 4.22, "mean_absolute_difference_as_percent_of_the_mean_size": 3.5, "mean_absolute_difference_in_changes_between_members_as_percent_of_their_mean_size": 22.3}, "CCSD(T) against ωB97M-V": {"on_each_member's_sign": {"agree": 6, "disagree": 0}, "on_each_pair's_order": {"agree": 11, "disagree": 0, "too_close_to_tell": 4}, "mean_difference": 2.35, "mean_absolute_difference_as_percent_of_the_mean_size": 2.2, "mean_absolute_difference_in_changes_between_members_as_percent_of_their_mean_size": 28.8}}}]}